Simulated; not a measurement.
{"material": "amorphous SiO₂/largely crystalline HfO₂ with an oxide layer of 50% La and 50% Nb", "family": "dipole layers between amorphous silica and largely crystalline hafnia", "design": {"dopant": "La", "codopant": "Nb", "share": 50}, "added_cations_1e14_per_cm2": {"La": 3.63, "Nb": 3.63}, "method": "Learned potentials made this structure. NEP89 quenched the two films, and PET-MAD relaxed them, and then, with every mass set to 25 u, melted the middle of the stack at 5000 K, held it at 3200 K for 4.5 ps, cooled it to 1400 K in 9 ps and then to 100 K, and relaxed it. r²SCAN at 500 eV (PAW, Γ point, dipole correction) then relaxed it for up to 12 steps, towards 0.12 eV/Å. Atoms tagged 0 stayed where the potentials put them, and those tagged 2 moved as one body. The undoped stacks' and crystalline oxides' values were calculated beforehand in the DFT code, with the same PAW files. A threshold shift is the vacuum step of a blank, which is the same stack with a layer of HfO₂, less this stack's.", "check_against_measurements": "This method missed its check: for six elements, differences between mean shifts were 0.32 V off, where 0.25 was allowed and predicting no change gives 0.44. That supports a large change's direction, and not its size. The other quantities are unchecked. No measured shift was compared for Nb.", "limits": "There is no silicon channel, gate metal or fixed charge, and the layer was put at the interface by hand. The potentials have no explicit long-range electrostatics. PET-MAD's energies favour large dipoles more than r²SCAN's do, so it probably exaggerates differences between layers. The slab's free faces can set its gap. The melt's height is fixed by an assumed volume for each oxide, which the added thickness mostly repeats.", "note": "This is one small glass. Its step scatters from glass to glass by 0.6 to 1.2 V, depending on the layer, so only the mean of many is a prediction. A state's shares are as the DFT code divides it among the atoms, and another division would give other shares.", "zero_of_the_shifts": "The blank only adds HfO₂ to HfO₂, which should shift nothing, yet its vacuum step lies 0.26 ± 0.05 V from that of the stack with no layer, for an unknown cause. So the zero of these shifts is unsure by about that much, and those from the blank were mostly more negative than the measured ones.", "threshold_shift_of_all_cells_V": {"mean": -0.347, "standard_error": 0.067, "cells": 127, "mean_from_the_stack_with_no_layer": -0.077}, "r2SCAN": {"vacuum_step_hafnia_less_silica_eV": -1.221, "slab_gap_eV": 3.668, "highest_filled_state_shares": {"Si": 0.0, "O": 0.95, "Hf": 0.03, "Nb": 0.0, "La": 0.02}, "lowest_empty_state_shares": {"Si": 0.01, "O": 0.34, "Hf": 0.04, "Nb": 0.59, "La": 0.02}, "threshold_shift_V": -0.8, "largest_force_left_eV_per_angstrom": 0.105, "dopants": {"La": {"effective_coordination_number": 6.26, "oxygen_bond_angstrom": 2.463, "share_of_its_oxygens_on_Si": 0.14, "share_of_its_oxygens_on_Hf": 0.81}, "Nb": {"effective_coordination_number": 4.29, "oxygen_bond_angstrom": 1.902, "share_of_its_oxygens_on_Si": 0.25, "share_of_its_oxygens_on_Hf": 0.5}}, "Si_O_Si_bridges": 45, "oxygens_on_one_Si": 6, "O_O_bonds": 0}, "structure_from_the_learned_potentials": {"cell_angstrom": [10.5, 10.5, 30.0], "elements": "Si O O Si O O Si O O O O O O O O O O O Si Si O Si O O O O Si Si O O Si O O Si Si O Si O Si Si O O O O Si Si O O O O O O O Si Si O O O Si Si Si O O Si O O O Si O O O Si O Hf Hf O Hf O O O Hf O O Hf O O O O O O Hf Hf Hf O O O O Hf O Hf Hf O O Hf Hf O O Hf O Hf Hf O Hf O Hf O Hf O O O O O Hf O O Hf O O O Hf O O O O O O O O O O O Hf O Hf O O Nb O O O O O La La O O O La Nb O O O La O O O Nb Nb", "tags": "110110010111001001101111011001000100010100000111100100100011011010001010111222122112212221121211222211121221122221121111221122121121211221221112111111111111111111111111", "positions_angstrom": [[4.25, 9.965, 11.685], [3.492, 6.89, 9.824], [6.627, 9.704, 5.597], [9.965, 0.896, 11.333], [7.168, 6.088, 12.714], [6.718, 4.893, 7.79], [4.509, 2.993, 8.504], [5.893, 2.902, 9.333], [7.6, 8.615, 7.888], [0.572, 1.017, 12.522], [5.0, 5.849, 11.587], [7.305, 9.644, 10.359], [5.556, 5.339, 5.453], [1.045, 4.351, 6.114], [4.16, 9.866, 10.074], [8.348, 3.036, 8.454], [1.243, 9.675, 5.727], [7.322, 4.737, 10.416], [0.977, 6.228, 11.296], [0.204, 8.68, 6.504], [4.744, 6.775, 14.748], [7.282, 10.171, 11.9], [3.14, 0.485, 12.253], [1.006, 7.584, 10.384], [4.457, 6.346, 7.573], [8.435, 0.832, 11.894], [3.773, 6.897, 11.407], [7.862, 9.688, 6.673], [9.864, 2.401, 6.417], [0.704, 4.83, 10.5], [4.021, 10.445, 8.613], [7.293, 3.114, 6.005], [2.915, 6.08, 5.48], [0.844, 3.236, 10.097], [3.371, 5.82, 8.636], [4.822, 3.277, 6.924], [7.117, 3.914, 9.034], [10.355, 10.067, 10.446], [1.555, 5.878, 6.37], [6.588, 5.967, 11.19], [3.652, 4.265, 9.053], [3.831, 10.454, 5.493], [1.917, 5.953, 7.951], [3.85, 1.557, 8.702], [6.113, 4.17, 6.452], [2.064, 1.721, 12.436], [6.631, 7.195, 10.126], [10.403, 6.447, 12.467], [5.705, 0.033, 12.147], [1.891, 1.73, 6.346], [5.171, 9.845, 7.631], [2.051, 2.626, 11.041], [8.015, 0.734, 7.162], [0.844, 2.901, 6.85], [10.399, 6.713, 14.064], [9.223, 9.119, 5.995], [2.683, 10.059, 7.778], [0.941, 3.118, 8.464], [10.484, 8.634, 9.678], [7.607, 8.324, 9.487], [2.395, 0.167, 6.291], [2.453, 6.171, 12.058], [7.716, 9.184, 13.105], [8.362, 2.306, 6.983], [7.836, 1.941, 17.504], [4.749, 7.971, 5.574], [0.517, 7.113, 6.112], [4.431, 6.442, 5.959], [9.099, 7.81, 9.811], [0.293, 8.938, 8.111], [10.078, 2.287, 10.49], [5.069, 9.499, 6.032], [10.055, 9.068, 18.793], [6.368, 1.946, 20.404], [9.325, 7.156, 19.104], [3.692, 9.028, 22.727], [4.81, 7.28, 23.016], [6.175, 0.277, 24.489], [0.314, 0.394, 16.815], [3.691, 5.534, 22.728], [4.807, 0.279, 23.014], [7.558, 7.63, 19.854], [2.474, 1.788, 18.595], [7.473, 9.023, 24.117], [3.692, 2.031, 22.726], [10.21, 7.406, 20.899], [8.943, 5.526, 22.728], [6.219, 2.023, 22.53], [8.617, 0.273, 24.539], [5.153, 1.914, 18.713], [4.142, 8.861, 15.864], [2.224, 9.027, 24.121], [1.546, 5.427, 20.54], [3.368, 3.781, 24.54], [0.19, 5.525, 19.112], [3.325, 5.547, 19.245], [8.617, 3.772, 24.538], [4.807, 3.782, 23.014], [8.622, 7.275, 24.545], [7.47, 2.022, 24.114], [3.757, 0.248, 19.073], [10.197, 1.965, 18.95], [2.373, 0.269, 20.663], [2.222, 2.029, 24.116], [1.0, 9.148, 20.44], [0.926, 3.78, 24.49], [8.944, 9.023, 22.727], [9.188, 0.41, 18.012], [5.006, 7.391, 20.806], [10.061, 7.275, 23.019], [10.057, 3.774, 23.015], [0.973, 9.018, 22.537], [7.472, 5.524, 24.117], [10.338, 0.27, 20.945], [6.365, 9.119, 20.392], [3.374, 7.282, 24.547], [1.152, 1.88, 20.419], [9.71, 6.961, 17.062], [5.07, 3.575, 20.816], [7.707, 3.39, 20.087], [6.22, 9.021, 22.533], [6.18, 7.275, 24.49], [3.621, 3.576, 18.687], [10.39, 3.751, 20.902], [6.176, 3.778, 24.488], [2.222, 5.53, 24.12], [2.3, 9.148, 18.804], [0.969, 2.023, 22.532], [3.876, 10.478, 17.036], [9.402, 3.814, 19.101], [6.22, 5.525, 22.532], [7.507, 0.227, 19.745], [0.97, 5.523, 22.534], [8.156, 5.452, 18.454], [6.004, 9.301, 15.196], [3.368, 0.281, 24.538], [8.942, 2.022, 22.724], [5.04, 9.045, 18.878], [0.93, 7.274, 24.495], [0.926, 0.279, 24.489], [5.062, 0.297, 20.859], [3.591, 7.558, 19.123], [2.211, 7.38, 20.602], [10.058, 0.274, 23.015], [4.039, 8.367, 12.07], [2.875, 3.758, 16.809], [8.821, 5.395, 16.412], [1.339, 6.629, 14.791], [7.408, 6.968, 15.532], [9.741, 8.12, 14.533], [5.122, 4.29, 14.075], [2.358, 3.577, 20.381], [6.286, 5.442, 20.084], [2.321, 1.431, 16.047], [9.774, 3.982, 17.015], [2.333, 2.571, 13.789], [5.454, 4.332, 18.024], [0.875, 8.598, 16.45], [7.769, 8.778, 15.017], [9.526, 5.457, 14.664], [2.524, 9.545, 15.056], [3.338, 7.498, 17.075], [2.945, 4.914, 14.807], [8.428, 9.718, 16.474], [7.098, 4.446, 15.838], [5.204, 2.138, 15.903], [6.186, 5.692, 14.354], [6.3, 2.932, 16.983]]}, "structure_after_r2SCAN": {"cell_angstrom": [10.5, 10.5, 30.0], "elements": "Si O O Si O O Si O O O O O O O O O O O Si Si O Si O O O O Si Si O O Si O O Si Si O Si O Si Si O O O O Si Si O O O O O O O Si Si O O O Si Si Si O O Si O O O Si O O O Si O Hf Hf O Hf O O O Hf O O Hf O O O O O O Hf Hf Hf O O O O Hf O Hf Hf O O Hf Hf O O Hf O Hf Hf O Hf O Hf O Hf O O O O O Hf O O Hf O O O Hf O O O O O O O O O O O Hf O Hf O O Nb O O O O O La La O O O La Nb O O O La O O O Nb Nb", "tags": "110110010111001001101111011001000100010100000111100100100011011010001010111222122112212221121211222211121221122221121111221122121121211221221112111111111111111111111111", "positions_angstrom": [[4.293, 9.914, 11.675], [3.514, 6.884, 9.822], [6.627, 9.704, 5.597], [9.954, 0.878, 11.311], [7.2, 6.032, 12.665], [6.718, 4.893, 7.79], [4.509, 2.993, 8.504], [5.891, 2.909, 9.334], [7.6, 8.615, 7.888], [0.582, 0.924, 12.483], [5.024, 5.81, 11.569], [7.307, 9.665, 10.306], [5.556, 5.339, 5.453], [1.045, 4.351, 6.114], [4.171, 9.85, 10.066], [8.348, 3.036, 8.454], [1.243, 9.675, 5.727], [7.355, 4.742, 10.392], [1.02, 6.191, 11.204], [0.204, 8.68, 6.504], [4.676, 6.349, 14.592], [7.304, 10.124, 11.869], [3.156, 0.396, 12.256], [1.022, 7.588, 10.358], [4.457, 6.346, 7.573], [8.436, 0.805, 11.889], [3.793, 6.863, 11.406], [7.862, 9.688, 6.673], [9.864, 2.401, 6.417], [0.857, 4.796, 10.392], [4.021, 10.445, 8.613], [7.293, 3.114, 6.005], [2.915, 6.08, 5.48], [0.882, 3.194, 10.084], [3.371, 5.82, 8.636], [4.822, 3.277, 6.924], [7.117, 3.914, 9.034], [10.336, 10.073, 10.396], [1.555, 5.878, 6.37], [6.609, 5.965, 11.153], [3.652, 4.265, 9.053], [3.831, 10.454, 5.493], [1.917, 5.953, 7.951], [3.85, 1.557, 8.702], [6.113, 4.17, 6.452], [2.07, 1.616, 12.374], [6.625, 7.203, 10.11], [10.313, 6.221, 12.245], [5.736, -0.006, 12.14], [1.891, 1.73, 6.346], [5.171, 9.845, 7.631], [2.083, 2.533, 11.001], [8.015, 0.734, 7.162], [0.844, 2.901, 6.85], [10.235, 6.232, 13.847], [9.223, 9.119, 5.995], [2.683, 10.059, 7.778], [0.941, 3.118, 8.464], [10.479, 8.625, 9.669], [7.611, 8.325, 9.478], [2.395, 0.167, 6.291], [2.453, 6.174, 12.031], [7.77, 9.046, 12.967], [8.362, 2.306, 6.983], [7.779, 1.422, 17.263], [4.749, 7.971, 5.574], [0.517, 7.113, 6.112], [4.431, 6.442, 5.959], [9.097, 7.8, 9.805], [0.293, 8.938, 8.111], [10.087, 2.3, 10.517], [5.069, 9.499, 6.032], [9.967, 8.445, 18.493], [6.302, 1.319, 20.076], [9.238, 6.53, 18.781], [3.596, 8.391, 22.4], [4.713, 6.643, 22.688], [6.078, -0.36, 24.161], [0.207, -0.193, 16.546], [3.594, 4.897, 22.4], [4.711, -0.358, 22.686], [7.478, 7.013, 19.541], [2.408, 1.179, 18.369], [7.377, 8.386, 23.789], [3.596, 1.394, 22.398], [10.132, 6.739, 20.575], [8.846, 4.889, 22.4], [6.122, 1.386, 22.202], [8.521, -0.364, 24.211], [5.096, 1.302, 18.396], [4.058, 8.313, 15.609], [2.128, 8.39, 23.793], [1.432, 4.821, 20.222], [3.272, 3.144, 24.212], [0.098, 4.888, 18.773], [3.215, 4.931, 18.954], [8.521, 3.134, 24.21], [4.711, 3.145, 22.686], [8.526, 6.638, 24.217], [7.373, 1.385, 23.787], [3.671, -0.379, 18.788], [10.154, 1.376, 18.625], [2.274, -0.372, 20.379], [2.126, 1.392, 23.788], [0.905, 8.526, 20.119], [0.83, 3.142, 24.162], [8.848, 8.386, 22.399], [9.094, -0.17, 17.769], [4.915, 6.77, 20.471], [9.965, 6.638, 22.692], [9.961, 3.137, 22.687], [0.877, 8.381, 22.209], [7.376, 4.887, 23.789], [10.23, -0.351, 20.604], [6.264, 8.476, 20.06], [3.277, 6.644, 24.219], [1.069, 1.268, 20.113], [9.635, 6.355, 16.767], [4.965, 2.936, 20.473], [7.623, 2.773, 19.788], [6.124, 8.384, 22.205], [6.084, 6.638, 24.162], [3.565, 2.947, 18.504], [10.276, 3.131, 20.572], [6.08, 3.141, 24.16], [2.125, 4.893, 23.792], [2.219, 8.537, 18.496], [0.872, 1.386, 22.204], [3.778, 9.937, 16.765], [9.306, 3.191, 18.75], [6.124, 4.888, 22.204], [7.414, -0.402, 19.429], [0.874, 4.886, 22.206], [8.063, 4.834, 18.136], [5.877, 8.772, 14.867], [3.272, -0.356, 24.211], [8.845, 1.385, 22.396], [4.959, 8.402, 18.524], [0.834, 6.637, 24.167], [0.83, -0.358, 24.162], [4.98, -0.34, 20.53], [3.49, 6.928, 18.809], [2.122, 6.769, 20.289], [9.962, -0.364, 22.687], [4.102, 8.321, 12.06], [2.783, 3.153, 16.651], [8.718, 4.818, 16.092], [1.15, 6.071, 14.604], [7.299, 6.484, 15.381], [9.595, 7.63, 14.356], [5.047, 3.908, 13.781], [2.26, 2.972, 20.148], [6.218, 4.827, 19.766], [2.215, 0.916, 15.808], [9.686, 3.397, 16.659], [2.295, 2.417, 13.753], [5.355, 3.756, 17.734], [0.786, 8.048, 16.195], [7.663, 8.3, 14.781], [9.33, 4.946, 14.302], [2.465, 8.976, 14.778], [3.205, 6.865, 16.756], [2.91, 4.55, 14.834], [8.247, 9.2, 16.268], [6.985, 3.926, 15.56], [5.136, 1.596, 15.589], [6.11, 5.286, 14.131], [6.219, 2.374, 16.689]]}, "run_times": ["melt and quench of 2 cells with the learned potential PET-MAD, 64 runs (168 atoms): 2,417 to 5,120 s each on 4 vCPUs (AMD EPYC, Intel Xeon).", "r²SCAN relaxation, 127 runs (168 atoms): 125 to 1,059 s each on 16 vCPUs (AMD EPYC, Intel Xeon).", "HSE06 single point, 4 runs (168 atoms): 414 to 1,059 s each on 16 vCPUs (AMD EPYC, Intel Xeon)."]}